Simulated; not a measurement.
{"material": "amorphous SiO₂/largely crystalline HfO₂ with an oxide layer of 50% Lu and 50% Nd", "family": "dipole layers between amorphous silica and largely crystalline hafnia", "design": {"dopant": "Lu", "codopant": "Nd", "share": 50}, "added_cations_1e14_per_cm2": {"Lu": 3.63, "Nd": 3.63}, "method": "Learned potentials made this structure. NEP89 quenched the two films, and PET-MAD relaxed them, and then, with every mass set to 25 u, melted the middle of the stack at 5000 K, held it at 3200 K for 4.5 ps, cooled it to 1400 K in 9 ps and then to 100 K, and relaxed it. r²SCAN in our DFT code at 500 eV (PAW, Γ point, dipole correction) then relaxed it for up to 12 steps, towards 0.12 eV/Å. Atoms tagged 0 stayed where the potentials put them, and those tagged 2 moved as one body. The undoped stacks' and crystalline oxides' values were calculated beforehand in our DFT code, with the same PAW files. A threshold shift is the vacuum step of a blank, which is the same stack with a layer of HfO₂, less this stack's. The learned potential is poor for open 4f shells, so it melted La in place of Nd, and only the DFT relaxation tells the two apart. There Nd is trivalent, with its 4f electrons held in the core, so their levels are left out of the gap.", "check_against_measurements": "This method missed its check: for six elements, differences between mean shifts were 0.32 V off, where 0.25 was allowed and predicting no change gives 0.44. That supports a large change's direction, and not its size. The other quantities are unchecked. No measured shift was compared for Lu. No measured shift was compared for Nd.", "limits": "There is no silicon channel, gate metal or fixed charge, and the layer was put at the interface by hand. The potentials have no explicit long-range electrostatics. PET-MAD's energies favour large dipoles more than r²SCAN's do, so it probably exaggerates differences between layers. The slab's free faces can set its gap. The melt's height is fixed by an assumed volume for each oxide, which the added thickness mostly repeats.", "note": "This is one small glass. Its step scatters from glass to glass by 0.6 to 1.2 V, depending on the layer, so only the mean of many is a prediction. A state's shares are as our DFT code divides it among the atoms, and another division would give other shares.", "caution": "Some of these results are doubtful; see the notes after them.", "zero_of_the_shifts": "The blank only adds HfO₂ to HfO₂, which should shift nothing, yet its vacuum step lies 0.26 ± 0.05 V from that of the stack with no layer, for an unknown cause. So the zero of these shifts is unsure by about that much, and those from the blank were mostly more negative than the measured ones.", "threshold_shift_of_all_cells_V": {"mean": -0.295, "standard_error": 0.064, "cells": 128, "mean_from_the_stack_with_no_layer": -0.03}, "r2SCAN": {"vacuum_step_hafnia_less_silica_eV": -1.23, "slab_gap_eV": 4.289, "highest_filled_state_shares": {"O": 0.93, "Si": 0.0, "Hf": 0.05, "Nd": 0.0, "Lu": 0.02}, "lowest_empty_state_shares": {"O": 0.44, "Si": 0.0, "Hf": 0.53, "Nd": 0.02, "Lu": 0.01}, "threshold_shift_V": -0.547, "largest_force_left_eV_per_angstrom": 0.085, "dopants": {"Lu": {"effective_coordination_number": 5.92, "oxygen_bond_angstrom": 2.263, "share_of_its_oxygens_on_Si": 0.4, "share_of_its_oxygens_on_Hf": 0.65}, "Nd": {"effective_coordination_number": 6.13, "oxygen_bond_angstrom": 2.452, "share_of_its_oxygens_on_Si": 0.52, "share_of_its_oxygens_on_Hf": 0.64}}, "Si_O_Si_bridges": 40, "oxygens_on_one_Si": 16, "O_O_bonds": 0}, "structure_from_the_learned_potentials": {"cell_angstrom": [10.5, 10.5, 30.0], "elements": "O O Si O Si Si Si O O O O Si O O O O O O O Si O Si O Si O Si Si O O Si O Si O O O O O Si O O Si O Si Si O O Si O O O O Si Si O O O Si O Si O O O O O O O O Si O Si Si O O O O O Hf O O Hf Hf Hf O O Hf O O O O O Hf O O Hf Hf Hf Hf O O O O O Hf O Hf O O O Hf O O O O O O O Hf Hf Hf Hf Hf O Hf Hf O O O O O O Hf O O Hf O O O Hf O O Hf O O O Nd Nd O Lu Nd O Lu O O O O O O O Lu Nd Lu O O O", "tags": "10101110010010010110101010010010010000111011101000000100111001110110001011212111111121122221121212111121122121122222111111212111111121111221111111111111111111111111", "positions_angstrom": [[3.723, 1.253, 10.262], [4.858, 1.587, 7.938], [4.98, 6.866, 9.827], [4.294, 5.002, 7.017], [1.583, 3.275, 12.083], [3.387, 0.944, 11.814], [2.03, 8.884, 12.694], [9.667, 4.363, 6.421], [8.791, 8.791, 8.564], [2.886, 2.364, 12.446], [9.619, 6.216, 8.084], [8.195, 3.984, 7.042], [4.249, 6.047, 11.022], [8.882, 0.385, 5.47], [7.023, 5.058, 6.686], [0.76, 2.303, 11.035], [2.601, 3.229, 6.205], [2.901, 7.688, 17.182], [0.719, 3.447, 13.437], [2.325, 1.642, 6.306], [0.504, 8.918, 13.223], [7.65, 1.052, 6.316], [2.269, 7.492, 11.871], [9.894, 7.629, 8.821], [5.893, 8.066, 10.42], [5.708, 5.776, 7.274], [1.197, 8.036, 6.545], [2.988, 8.202, 19.9], [0.794, 8.129, 8.142], [0.125, 5.529, 6.991], [7.238, 10.044, 11.794], [8.999, 10.402, 8.57], [2.305, 1.253, 7.909], [3.188, 5.708, 13.595], [0.942, 1.291, 5.563], [7.701, 0.554, 7.868], [5.988, 5.991, 8.861], [3.509, 1.893, 8.816], [8.75, 2.806, 10.969], [7.951, 7.704, 12.082], [2.935, 6.008, 12.019], [0.524, 9.231, 5.692], [6.533, 8.588, 11.803], [4.481, 8.019, 17.311], [9.417, 5.778, 12.796], [8.339, 3.732, 8.639], [8.537, 4.973, 13.966], [3.242, 3.494, 8.825], [4.696, 9.592, 7.382], [5.389, 7.23, 6.612], [7.774, 2.646, 6.263], [4.857, 0.524, 6.681], [4.173, 8.086, 7.289], [8.014, 5.37, 10.667], [3.883, 7.493, 8.783], [3.593, 0.827, 5.697], [7.756, 3.84, 10.153], [0.644, 6.507, 16.373], [8.863, 6.49, 11.44], [1.544, 5.079, 7.651], [6.196, 0.616, 5.782], [9.477, 1.078, 12.715], [6.35, 3.258, 10.625], [9.898, 7.248, 10.426], [0.556, 6.672, 5.924], [9.428, 0.455, 10.064], [1.988, 4.746, 11.509], [10.387, 0.167, 6.05], [2.803, 8.039, 6.429], [2.924, 4.26, 7.42], [9.803, 1.603, 11.163], [10.269, 0.291, 7.66], [3.652, 4.516, 19.717], [8.643, 1.167, 21.659], [6.08, 4.57, 22.706], [10.305, 0.465, 15.517], [1.805, 6.317, 23.683], [5.098, 6.307, 21.019], [5.718, 3.488, 15.838], [2.071, 2.914, 19.749], [5.744, 5.343, 19.218], [3.936, 2.556, 16.456], [4.958, 9.267, 18.201], [8.527, 7.93, 21.71], [9.49, 1.068, 23.461], [6.809, 3.921, 20.122], [3.459, 0.976, 19.885], [6.078, 1.07, 22.714], [8.276, 2.818, 23.808], [3.135, 8.068, 23.645], [6.968, 6.322, 22.088], [9.212, 8.407, 15.253], [6.65, 1.432, 20.298], [1.805, 9.814, 23.687], [3.926, 8.056, 21.715], [6.969, 2.819, 22.089], [7.06, 2.828, 17.233], [8.274, 6.312, 23.804], [7.406, 6.415, 20.002], [9.569, 4.667, 15.192], [9.66, 6.223, 18.686], [7.385, 4.814, 17.818], [9.492, 4.568, 23.448], [5.142, 6.544, 17.699], [0.573, 1.305, 17.402], [3.131, 1.066, 23.634], [0.054, 2.81, 22.745], [0.731, 1.275, 19.642], [6.969, 9.82, 22.092], [8.632, 4.559, 21.627], [2.674, 6.312, 21.839], [8.274, 9.814, 23.814], [0.053, 6.316, 22.748], [0.052, 9.814, 22.756], [6.078, 8.07, 22.715], [0.765, 4.563, 24.521], [4.063, 4.599, 21.858], [4.122, 1.045, 21.908], [9.76, 2.345, 14.627], [8.834, 4.578, 19.546], [4.997, 9.792, 14.423], [8.241, 2.032, 15.876], [9.49, 8.068, 23.457], [8.801, 7.988, 19.528], [3.133, 4.57, 23.633], [0.299, 8.516, 19.65], [4.921, 2.821, 21.565], [2.549, 9.852, 21.798], [8.854, 2.755, 18.628], [4.707, 0.572, 12.672], [5.375, 0.502, 19.075], [5.078, 9.817, 21.116], [0.765, 1.068, 24.53], [8.538, 0.952, 19.582], [4.168, 0.842, 15.502], [1.758, 10.208, 17.652], [0.59, 4.227, 19.633], [1.804, 2.815, 23.681], [0.764, 8.062, 24.528], [7.685, 9.621, 20.105], [1.81, 9.869, 19.683], [5.136, 2.317, 18.053], [2.356, 2.42, 17.817], [2.515, 2.854, 21.766], [5.047, 5.748, 15.129], [6.757, 1.823, 12.386], [7.412, 5.904, 14.663], [8.235, 10.06, 16.432], [1.207, 8.752, 15.722], [7.089, 0.77, 17.902], [1.328, 4.805, 15.163], [5.067, 8.247, 15.789], [3.22, 4.381, 15.968], [2.334, 10.214, 11.797], [9.567, 0.078, 18.079], [8.132, 3.467, 13.523], [0.64, 2.841, 16.007], [5.541, 8.333, 13.029], [8.914, 6.574, 16.462], [1.624, 6.427, 18.903], [8.922, 9.412, 13.357], [7.015, 10.264, 14.551], [8.124, 8.206, 17.675], [2.957, 9.009, 14.038]]}, "structure_after_r2SCAN": {"cell_angstrom": [10.5, 10.5, 30.0], "elements": "O O Si O Si Si Si O O O O Si O O O O O O O Si O Si O Si O Si Si O O Si O Si O O O O O Si O O Si O Si Si O O Si O O O O Si Si O O O Si O Si O O O O O O O O Si O Si Si O O O O O Hf O O Hf Hf Hf O O Hf O O O O O Hf O O Hf Hf Hf Hf O O O O O Hf O Hf O O O Hf O O O O O O O Hf Hf Hf Hf Hf O Hf Hf O O O O O O Hf O O Hf O O O Hf O O Hf O O O Nd Nd O Lu Nd O Lu O O O O O O O Lu Nd Lu O O O", "tags": "10101110010010010110101010010010010000111011101000000100111001110110001011212111111121122221121212111121122121122222111111212111111121111221111111111111111111111111", "positions_angstrom": [[3.749, 1.262, 10.243], [4.858, 1.587, 7.938], [5.004, 6.9, 9.805], [4.294, 5.002, 7.017], [1.57, 3.39, 11.953], [3.391, 1.046, 11.791], [2.057, 8.956, 12.621], [9.667, 4.363, 6.421], [8.791, 8.791, 8.564], [2.86, 2.477, 12.365], [9.619, 6.216, 8.084], [8.195, 3.984, 7.042], [4.31, 6.094, 11.026], [8.882, 0.385, 5.47], [7.023, 5.058, 6.686], [0.752, 2.412, 10.906], [2.601, 3.229, 6.205], [2.908, 7.813, 16.988], [0.689, 3.586, 13.289], [2.325, 1.642, 6.306], [0.528, 8.936, 13.132], [7.65, 1.052, 6.316], [2.326, 7.603, 11.747], [9.894, 7.629, 8.821], [5.923, 8.132, 10.305], [5.708, 5.776, 7.274], [1.197, 8.036, 6.545], [3.029, 8.35, 19.683], [0.794, 8.129, 8.142], [0.125, 5.529, 6.991], [7.264, 10.124, 11.649], [8.999, 10.402, 8.57], [2.305, 1.253, 7.909], [3.139, 5.809, 13.512], [0.942, 1.291, 5.563], [7.701, 0.554, 7.868], [5.988, 5.991, 8.861], [3.509, 1.893, 8.816], [8.711, 2.806, 10.922], [7.93, 7.767, 11.997], [2.937, 6.098, 11.93], [0.524, 9.231, 5.692], [6.54, 8.682, 11.684], [4.488, 8.132, 17.131], [9.397, 5.842, 12.751], [8.339, 3.732, 8.639], [8.492, 5.02, 13.887], [3.242, 3.494, 8.825], [4.696, 9.592, 7.382], [5.389, 7.23, 6.612], [7.774, 2.646, 6.263], [4.857, 0.524, 6.681], [4.173, 8.086, 7.289], [7.99, 5.4, 10.638], [3.883, 7.493, 8.783], [3.593, 0.827, 5.697], [7.723, 3.867, 10.135], [0.651, 6.644, 16.223], [8.838, 6.527, 11.399], [1.544, 5.079, 7.651], [6.196, 0.616, 5.782], [9.532, 1.138, 12.636], [6.32, 3.29, 10.614], [9.914, 7.259, 10.417], [0.556, 6.672, 5.924], [9.466, 0.466, 10.042], [1.99, 4.857, 11.377], [10.387, 0.167, 6.05], [2.803, 8.039, 6.429], [2.924, 4.26, 7.42], [9.824, 1.662, 11.086], [10.269, 0.291, 7.66], [3.695, 4.676, 19.503], [8.692, 1.353, 21.439], [6.118, 4.756, 22.487], [10.342, 0.552, 15.362], [1.843, 6.502, 23.464], [5.135, 6.476, 20.8], [5.752, 3.66, 15.663], [2.138, 3.091, 19.523], [5.786, 5.48, 19.018], [3.992, 2.704, 16.292], [4.976, 9.392, 17.996], [8.567, 8.108, 21.493], [9.528, 1.253, 23.241], [6.878, 4.063, 19.899], [3.509, 1.14, 19.676], [6.116, 1.255, 22.494], [8.314, 3.003, 23.588], [3.173, 8.254, 23.425], [7.006, 6.508, 21.868], [9.227, 8.511, 15.121], [6.676, 1.578, 20.11], [1.843, 9.999, 23.467], [3.962, 8.228, 21.496], [7.007, 3.004, 21.869], [7.1, 2.986, 17.046], [8.312, 6.498, 23.584], [7.442, 6.575, 19.796], [9.544, 4.748, 15.102], [9.706, 6.402, 18.51], [7.455, 4.982, 17.616], [9.53, 4.754, 23.229], [5.136, 6.645, 17.496], [0.627, 1.418, 17.227], [3.169, 1.252, 23.415], [0.092, 2.996, 22.525], [0.793, 1.432, 19.434], [7.007, 10.006, 21.872], [8.687, 4.739, 21.403], [2.704, 6.493, 21.624], [8.312, 10.0, 23.594], [0.091, 6.501, 22.528], [0.09, 9.999, 22.537], [6.116, 8.255, 22.496], [0.803, 4.749, 24.301], [4.094, 4.777, 21.648], [4.168, 1.235, 21.696], [9.798, 2.426, 14.489], [8.899, 4.733, 19.33], [5.027, 9.894, 14.314], [8.28, 2.126, 15.733], [9.528, 8.254, 23.237], [8.837, 8.154, 19.332], [3.171, 4.755, 23.413], [0.356, 8.648, 19.446], [4.964, 3.009, 21.347], [2.592, 10.021, 21.582], [8.902, 2.906, 18.43], [4.73, 0.711, 12.627], [5.418, 0.629, 18.88], [5.118, 9.99, 20.895], [0.803, 1.254, 24.31], [8.57, 1.12, 19.378], [4.241, 0.964, 15.384], [1.786, 10.308, 17.454], [0.654, 4.399, 19.382], [1.842, 3.001, 23.462], [0.802, 8.248, 24.309], [7.718, 9.789, 19.902], [1.865, 10.018, 19.492], [5.198, 2.48, 17.873], [2.419, 2.517, 17.62], [2.553, 3.034, 21.548], [5.016, 5.877, 15.017], [6.817, 1.836, 12.315], [7.356, 5.966, 14.54], [8.263, 10.185, 16.278], [1.188, 8.867, 15.588], [7.122, 0.915, 17.718], [1.344, 4.935, 15.024], [5.099, 8.312, 15.616], [3.237, 4.528, 15.85], [2.327, 10.327, 11.783], [9.606, 0.193, 17.92], [8.121, 3.516, 13.416], [0.689, 2.95, 15.84], [5.516, 8.461, 12.886], [8.912, 6.686, 16.314], [1.614, 6.629, 18.675], [8.961, 9.47, 13.226], [7.033, 10.383, 14.396], [8.105, 8.341, 17.508], [2.955, 9.083, 13.984]]}, "notes_on_the_results": {"known_limit": "Where our DFT code holds a lanthanide's 4f shell in the core, it uses pslibrary's PAW files with an added f projector. That projector was set by agreement with VASP, so a repeat in VASP isn't wholly independent. "}, "run_times": ["melt and quench of 2 cells with the learned potential PET-MAD, 64 runs (164 atoms): 2,451 to 6,297 s each on 4 vCPUs (AMD EPYC, Intel Xeon).", "r²SCAN relaxation in our DFT code, 128 runs (164 atoms): 128 to 1,250 s each on 16 vCPUs (AMD EPYC, Intel Xeon).", "HSE06 single point in our DFT code, 4 runs (164 atoms): 422 to 1,020 s each on 16 vCPUs (AMD EPYC, Intel Xeon)."]}